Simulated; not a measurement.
{"formula": "VPt6Au", "space_group": "P4/mmm", "property": "Mössbauer parameters", "of": {"nucleus": "197Au"}, "method": {"name": "r²SCAN", "program": "dft", "known_error": "Those of linear gold(I) were 11 to 38% too small, and those of square-planar gold(III) up to 1.9 mm/s off, most of all where the measured one is near zero. These runs use the DFT code's usual PAW data, as the ground state did."}, "notes": ["The hyperfine field rests on the calculated magnetic order, leaves out its orbital and dipolar parts, which can be as large, and isn't given as a value. It has hardly been tested at this nucleus, and may be several times off.", "Spin–orbit coupling is left out, which can move the gradients at and beside Pt and Au. In our tests it moved some heavy elements' by next to nothing, and Bi's in Bi₂Se₃ by over half.", "The gradients are those of the magnetic state, whose order, uneven filling of the orbitals or slight distortion can give a site a gradient or an asymmetry that the structure's symmetry forbids.", "The remaining notes are on the crystal's structure and ground state.", "r²SCAN can give a metal moments that are too large, or that the real one lacks, and can choose the wrong order."], "caution": "The crystal's structure or ground state is in some doubt; see the notes after the results.", "structure": {"cell": {"a": 3.918, "c": 7.937}, "sites": [["V", "1a", 0, 0, 0], ["Pt", "1c", 0.5, 0.5, 0], ["Pt", "1d", 0.5, 0.5, 0.5], ["Pt", "4i", 0, 0.5, 0.2362], ["Au", "1b", 0, 0, 0.5]], "relaxed_in": "r²SCAN", "starting_structure": "a calculated one from the Alexandria database"}, "values": {"sites": {"Au": {"isomer_shift_mm_per_s": null, "quadrupole_splitting_mm_per_s": 0.63, "Vzz_1e21_V_per_m2": 5.9, "asymmetry": 0, "Vzz_axis": "along c", "contact_hyperfine_field_T": null}}}, "ground_state": {"method": "r²SCAN", "program": "dft", "energy_above_hull_meV_per_atom": 17, "magnetic_order": "antiferromagnetic", "kind_of_order_is_decided_in_this_method": false}, "notes_on_the_results": {"notes": ["The parameters are for atoms at rest. Velocities are for the γ ray of 77.3 keV. The splitting has the sign of eQVzz, for the ground level's tabulated quadrupole moment Q of +547 mb (Stone, IAEA, INDC(NDS)-0833, 2021).", "At Au the isomer shift comes out as +0.38 mm/s.", "At Au the calculation gives a contact hyperfine field of zero.", "By Löwdin's projections in the DFT code, Au's d orbitals hold 9.67 electrons, and dxy + dx²−y² − (dxz + dyz)/2 − dz² is −0.02, with z along the axis of Vzz. These counts move charge from anions to cations, so they compare only between sites with like neighbours, and to about 0.03 electron. A positive imbalance makes Vzz more positive, but uneven p orbitals, which aren't counted, often outweigh it.", "The isomer shift is against a source in Pt, from the density at the nucleus by a straight line that is fitted to the measured shifts of 12 sites. It misses those by nearly a fifth of their range, so the shift isn't given as a value.", "The remaining notes are on the crystal's structure and ground state.", "The magnetic order is undecided, since the lowest states are too close to rank with confidence."]}, "run_times": {"this_property": ["r²SCAN single point with electric field gradients (16 atoms, 800 k-points, spin-polarised): 99 s on 16 vCPUs (Intel Xeon).", "r²SCAN single point with electric field gradients on a coarser k-mesh as a check (16 atoms, 392 k-points, spin-polarised): 2.5 min on 4 vCPUs (Intel Xeon).", "r²SCAN single point (16 atoms, 400 k-points, spin-polarised): 65 s on 16 vCPUs (AMD EPYC).", "Together these used 54 vCPU-minutes."]}}